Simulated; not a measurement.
{"formula": "Li2CrO4·2H2O", "space_group": "P2_12_12_1", "property": "effective masses", "method": {"name": "r²SCAN without spin–orbit coupling or phonons, as the bare bands' conductivity masses, averaged over each edge's carriers at 300 K", "program": "The DFT code and BoltzTraP2 26.3.1"}, "notes": ["A carrier's mass is the harmonic mean over directions.", "The distance to the next band is the least at one k-point, among the states within 0.1 eV of the edge.", "A density-of-states mass gives the effective density of states at 300 K, and can lie under the conductivity mass where a band isn't parabolic.", "Values are capped at 50 mₑ. A heavier mass is only rough, and the interpolation's noise can make it far too light.", "Coordinates of k are in the reciprocal axes of the conventional cell.", "The remaining notes are on the crystal's structure and ground state.", "In a chromate or an alkali metal's vanadate, the gap in r²SCAN can be too wide, as four were by 15 to 23% in our tests."], "caution": "Some of these results are doubtful; see the notes after them.", "values": {"electron_mass_mₑ": 11, "electron_masses_by_direction_mₑ": {"along b": 4.9, "along a": 20, "along c": "over 50"}, "electron_density_of_states_mass_mₑ": 16, "effective_density_of_conduction_states_at_300_K_per_cm3": 1.6e+21, "conduction_bottom_at": "near k = (0.38, 0, 0)", "distance_to_the_next_conduction_band_eV": 0.0, "hole_mass_mₑ": 34, "hole_masses_by_direction_mₑ": {"along b": 25, "along c": 35, "along a": "over 50"}, "hole_density_of_states_mass_mₑ": 22, "effective_density_of_valence_states_at_300_K_per_cm3": 2.6e+21, "valence_top_at": "near k = (0.38, 0, 0)", "distance_to_the_next_valence_band_eV": 0.0}, "structure": {"cell": {"a": 5.47, "b": 7.704, "c": 11.875}, "sites": [["Li", "4a", 0.0821, 0.2048, 0.0006], ["Li", "4a", 0.1783, 0.1359, 0.3724], ["Cr", "4a", 0.1759, 0.1175, 0.6343], ["O", "4a", 0.1189, 0.6608, 0.8524], ["O", "4a", 0.1668, 0.7004, 0.1396], ["O", "4a", 0.196, 0.6666, 0.3872], ["O", "4a", 0.2009, 0.6426, 0.6112], ["O", "4a", 0.2246, 0.0156, 0.5144], ["O", "4a", 0.2408, 0.0043, 0.2381], ["H", "4a", 0.161, 0.7028, 0.3107], ["H", "4a", 0.1765, 0.6745, 0.6897], ["H", "4a", 0.2369, 0.5182, 0.6145], ["H", "4a", 0.2423, 0.5443, 0.3786]], "relaxed_in": "r²SCAN", "starting_structure": "a calculated one from the Materials Project"}, "ground_state": {"method": "r²SCAN", "program": "dft", "energy_above_hull_meV_per_atom": 2, "magnetic_order": "none"}, "notes_on_the_results": {"notes": ["Electrons, whose edge lies at a point near k = (0.38, 0, 0): 4.92 mₑ along b, 19.5 along a and 67 along c, with a harmonic mean of 11.1. Their density-of-states mass, with all bands and valleys, is 15.7 mₑ. Two bands meet at the edge.", "Holes, whose edge lies at a point near k = (0.38, 0, 0): 25.0 mₑ along b, 35.4 along c and 51 along a, with a harmonic mean of 34.1. Their density-of-states mass, with all bands and valleys, is 22.0 mₑ. At the edge's own wavevector, the next band lies 0.04 eV lower. Among the states within 0.1 eV of the edge, that vertical distance falls to zero."], "on_the_method": {"known_error": "We have no test on bands as narrow as its electrons' and holes', whose masses depend strongly on the functional, and whose real carriers often hop as small polarons."}}, "run_times": {"this_property": ["r²SCAN single point with band energies, 5 runs (52 atoms, 24 k-points): from 16 s (bands at 2 k-points) to 2.0 min (bands at 320 k-points) on 16 vCPUs (AMD EPYC), summing to 5.5 min.", "BoltzTraP2, band interpolation and Boltzmann transport (52 atoms, 20 bands, 134 irreducible k-points): 8 s on 4 vCPUs (AMD EPYC).", "Together these used 89 vCPU-minutes."]}}